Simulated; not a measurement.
{"formula": "La3Ni2B2N3", "space_group": "I4/mmm", "property": "vacancy", "of": {"defect": "N vacancy", "site": ["N", "2b", 0, 0, 0.5], "charge": 0}, "method": {"name": "r²SCAN supercell, relaxed in a fixed cell", "program": "dft", "known_error": "In 25 pure metals the vacancy's energy was 0.3 eV from the measured one on average and up to 1.1 eV off; no alloy or metallic compound was checked, and of magnetic compounds only two oxides, whose O vacancies were 0.3 and 0.9 eV too high."}, "notes": ["It is in a supercell of 90 atoms that repeats every 11.3 Å.", "In the compound the chemical potential of N is at most its element's, and wherever it is lower, the vacancy costs less by as much.", "An element's sites are numbered in the order in which the structure lists them."], "caution": "Some of these results are doubtful; see the notes after them.", "values": {"formation_energy_with_its_atom_put_in_its_element_eV": 2.92, "the_same_with_no_atom_moved_eV": 3.43, "element_as": "N₂ molecules", "change_of_net_moment_muB": null}, "structure": {"cell": {"a": 3.761, "c": 19.882}, "sites": [["La", "2a", 0, 0, 0], ["La", "4e", 0, 0, 0.3691], ["Ni", "4d", 0, 0.5, 0.25], ["B", "4e", 0, 0, 0.2006], ["N", "2b", 0, 0, 0.5], ["N", "4e", 0, 0, 0.1279]], "relaxed_in": "r²SCAN", "starting_structure": "a measured one from the Crystallography Open Database"}, "ground_state": {"method": "r²SCAN", "program": "dft", "energy_above_hull_meV_per_atom": 14, "magnetic_order": "none"}, "notes_on_the_results": {"notes": ["Of the sites that DFT relaxed, the cheapest is N1.", "Relaxing moves the nearest atoms: 6 La by 0.13 Å outwards.", "A learned potential (PET-OMat) gave DFT its first guesses, and found no other low minimum by pushing the atoms around this vacancy. Also relaxed: N2, 0.34 eV higher (its largest move is B's 0.14 Å). That comparison is only on the relaxation's coarser k-points.", "It came out with a moment of 0.9 μB, which isn't settled, since r²SCAN gives false moments to some non-magnetic metals."]}, "run_times": {"this_property": ["The learned potential PET-OMat, relaxations of a supercell with a vacancy (89 atoms, 2 defect positions): 81 s on 16 vCPUs (AMD EPYC).", "r²SCAN relaxation in a fixed cell, 4 runs (16 k-points): from 42 s to 91 s (both of those: 89 atoms, 5 steps) on 16 vCPUs, summing to 3.8 min.", "r²SCAN single point, 8 runs (89 atoms): from 27 s (16 k-points, spin-polarised) to 4.2 min (5×5×5 k-mesh, spin-polarised) on 16 vCPUs, summing to 13 min.", "r²SCAN single point, 2 runs (10 atoms): 10 s (144 k-points) and 30 s (1,125 k-points) on 4 vCPUs (Intel Xeon).", "Together these used 4.9 vCPU-hours.", "Its runs, timed or not, include those on the perfect crystal, but not any shared ones behind its element's energy."]}}